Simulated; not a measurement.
{"formula": "Mg6HgCd2", "space_group": "P-62m", "property": "orbital make-up of the electronic states", "method": {"name": "r²SCAN, with Löwdin's projections of the states", "program": "our DFT code", "known_error": "In our tests on 61 crystals, our DFT code and VASP agreed within 0.05 eV on a centre and 1 point on a share nine times in ten, but another choice of orbitals often changes a share by 10 to 60% of itself, and typically moves a centre by 0.1 eV, or by 0.3 for an early metal's d and 0.7 for a metal's p."}, "notes": ["Our DFT code projects the states on free atoms' orbitals, made orthogonal by Löwdin's method, and our own script averages over energy, so counts and shares are approximate.", "A shell's centre is the mean energy of the middle 80% of its filled states, over all its element's atoms, and its marks are the means around their 10% and 90% points. Its count includes its share of the bonds, so a formally empty shell has one too.", "In our tests against measurement (in arXiv:1505.05245 and arXiv:2007.11150), r²SCAN put the d states of Zn and Cd 1.6 to 3.2 eV too high.", "Energies are from the Fermi level, and states are counted down to −17 eV. A shell may have gaps between its marks, so its centre is a mean and needn't be a level. Weight in a distant band can pull a mark far out, and the centre too.", "Densities of states are of both spins, and are converged to about 5%, except beside narrow peaks and in dips. Those at the Fermi level are averaged over about 0.1 eV, so beside a steep edge they take in its tail.", "These states are calculated without spin–orbit coupling, which would split Hg 5d."], "caution": "Some of these results are doubtful; see the notes after them.", "structure": {"cell": {"a": 8.171, "c": 3.322}, "sites": [["Mg", "3f", 0.3717, 0, 0], ["Mg", "3g", 0.7139, 0, 0.5], ["Hg", "1a", 0, 0, 0], ["Cd", "2d", "1/3", "2/3", 0.5]], "relaxed_in": "r²SCAN", "starting_structure": "a calculated one from the Alexandria database"}, "values": {"filled_shells": {"Hg 5d": {"electrons_per_atom": 9.9, "centre_eV": -8.22, "lower_mark_eV": -8.5, "upper_mark_eV": -7.9}, "Cd 4d": {"electrons_per_atom": 10.0, "centre_eV": -9.37, "lower_mark_eV": -9.5, "upper_mark_eV": -9.2}}, "states_at_the_fermi_level_per_eV_per_atom": 0.28, "mean_states_per_eV_per_atom_in_ranges_from_the_fermi_level": {"−1.5 to 0 eV": 0.33, "−0.3 to 0 eV": 0.23, "0 to 0.3 eV": 0.32, "0 to 1.5 eV": 0.36}, "shares_at_the_fermi_level_percent": {"the rest": 99}, "states_at_the_fermi_level_per_eV_per_atom_of_its_element": {"Hg 5d": 0.008, "Cd 4d": 0.003}}, "ground_state": {"method": "r²SCAN", "program": "our DFT code", "energy_above_hull_meV_per_atom": 0, "magnetic_order": "none"}, "notes_on_the_results": {"notes": ["Within 1.5 eV of the Fermi level the density of states, per eV and atom and averaged over about 0.1 eV, is highest (0.41) at the lower end of that range. Within 1.5 eV of the Fermi level it is lowest (0.23) at −0.20 eV.", "The rest of the states lies in shells that aren't named, such as most elements' outer s, or in no orbital, as between the atoms. At the Fermi level it is so large that the named shells are a poor description. Most metals' empty p shells aren't projected on, so their neighbours' counts and shares take in part of that weight."]}, "run_times": {"this_property": ["Our DFT code, r²SCAN single point with density of states (9 atoms, 275 k-points, 2,000-point k-mesh for the density of states): 15 s on 16 vCPUs (AMD EPYC)."]}}